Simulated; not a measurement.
{"formula": "MgIn2F4", "space_group": "C2/c", "property": "band gap", "method": {"name": "HSE06, without phonons or spin–orbit coupling, but for the values that name the coupling", "program": "dft", "known_error": "In our tests on 31 oxides and halides of Zn, Cd, Ga, In, Ge, Sn or Sb, HSE06's gap was nearly always narrower than the measured one, by 0.55 eV on average."}, "notes": ["HSE06's band edges were sought on its k-mesh, at points where the ground state's bands lie at or near their edges, and where its own levels pointed to a narrower gap. So a place that symmetry doesn't fix is usually taken from those bands, and is only rough.", "Coordinates of k are in the reciprocal axes of the conventional cell."], "values": {"band_gap_eV": 1.81, "gap_type": "indirect", "valence_top_at": "zone-boundary point k = (1, 0, 0)", "conduction_bottom_at": "near k = (0.03, 0.57, −0.31)", "least_direct_gap_eV": 1.92, "least_direct_gap_at": "zone-boundary point k = (1, 0, 0)", "band_gap_with_spin_orbit_eV": 1.79}, "structure": {"cell": {"a": 10.373, "b": 8.504, "c": 5.287, "beta": 93.5}, "sites": [["Mg", "4e", 0, 0.0866, 0.25], ["In", "8f", 0.1584, 0.3557, 0.7373], ["F", "8f", 0.0975, 0.0869, 0.5864], ["F", "8f", 0.1333, 0.2325, 0.1263]], "relaxed_in": "r²SCAN", "starting_structure": "a calculated one from the Alexandria database"}, "ground_state": {"method": "r²SCAN", "program": "dft", "energy_above_hull_meV_per_atom": 63, "band_gap_eV": 1.51, "magnetic_order": "none"}, "notes_on_the_results": {"notes": ["The gap with spin–orbit coupling is HSE06's, less the 0.02 eV that the coupling takes from the gap in r²SCAN on this structure.", "The remaining notes are on the crystal's structure and ground state.", "The crystal's relaxation began in space group P-1 with 14 atoms in the primitive cell, and ended within 0.03 Å of the higher symmetry of space group C2/c."]}, "run_times": {"this_property": ["HSE06 single point with band energies (14 atoms, 48 k-points, bands at 6 k-points): 26 s on 16 vCPUs (AMD EPYC).", "r²SCAN+SOC single point with band energies (14 atoms, 48 k-points, with a search for the band edges over many further k-points): 27 s on 16 vCPUs (AMD EPYC).", "Together these used 14 vCPU-minutes.", "Of these, the runs added for a study of the band edges with spin–orbit coupling (methods run: r²SCAN+SOC) used 7.2 vCPU-minutes.", "A calculation may also rest on runs that weren't added for it."]}}